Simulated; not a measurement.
{"material": "amorphous Zr₆₇Hf₂₅Si₈ oxide", "nominal_atomic_percent": {"Hf": 8.33, "O": 66.67, "Si": 2.67, "Zr": 22.33}, "how_its_cells_were_made": "The learned potential PET-MAD-S 1.6 cooled 6 melts of about 100 atoms (starting temperature 4000 to 4500 K) at 88 to 99 K/ps, with its pressure corrected to DFT's, to 45% of their starting temperature, and then to 300 K in a few ps. VASP, in r²SCAN+rVV10 without spin, then relaxed each glass's atoms and volume at 0 K. Springs kept the hot anions from pairing. So fast a quench leaves more disorder than a real glass has, and the composition may really crystallise or unmix.", "cell": "Number 6 of 6. One cell's values scatter about the glass's.", "atoms_in_the_cell": {"Hf": 8, "O": 66, "Si": 3, "Zr": 22}, "structure": {"method": "A learned potential's quench, last relaxed in r²SCAN+rVV10 by our DFT code.", "cubic_cell_side_angstrom": 10.719, "positions_angstrom": {"Hf": [[5.99, 10.41, 2.88], [10.29, 7.19, 3.32], [1.52, 9.52, 0.53], [7.37, 1.98, 4.84], [3.0, 8.12, 3.46], [4.98, 7.98, 6.44], [0.55, 6.4, 0.08], [8.78, 2.3, 0.01]], "O": [[3.43, 6.38, 2.41], [0.81, 7.7, 1.64], [6.46, 3.19, 8.0], [0.57, 5.39, 3.72], [10.27, 7.63, 9.51], [2.68, 6.41, 4.74], [0.82, 10.31, 9.47], [5.0, 0.46, 1.17], [5.38, 5.98, 5.91], [6.77, 8.09, 5.46], [8.79, 8.17, 2.39], [5.84, 4.59, 1.27], [5.46, 10.04, 6.7], [2.56, 9.72, 2.27], [7.15, 5.59, 9.01], [1.51, 4.65, 1.52], [6.7, 2.58, 10.55], [10.57, 2.7, 0.96], [10.16, 9.91, 0.82], [8.37, 6.03, 6.6], [10.1, 9.43, 7.31], [8.65, 0.74, 9.49], [8.32, 3.51, 1.72], [3.67, 3.85, 4.87], [5.88, 10.61, 9.42], [8.78, 5.6, 3.65], [5.28, 8.65, 0.23], [1.8, 0.47, 4.76], [6.32, 6.23, 3.12], [4.03, 1.33, 7.76], [1.25, 1.96, 6.99], [8.0, 8.47, 7.99], [4.3, 0.49, 3.85], [9.22, 2.58, 4.09], [1.47, 2.47, 9.39], [7.25, 10.6, 4.43], [7.68, 10.52, 1.76], [3.44, 2.88, 2.3], [6.36, 1.91, 3.09], [1.05, 8.44, 4.05], [2.21, 7.73, 10.28], [9.42, 8.11, 5.15], [1.85, 1.05, 1.07], [4.27, 4.69, 8.16], [3.29, 10.29, 10.08], [7.06, 6.83, 0.65], [2.28, 10.14, 7.03], [1.69, 4.84, 6.68], [0.8, 7.36, 6.46], [5.49, 1.89, 5.86], [10.11, 5.4, 8.22], [8.12, 8.9, 10.54], [5.0, 8.61, 2.85], [9.99, 0.11, 5.22], [7.81, 0.91, 6.68], [9.81, 5.68, 1.31], [1.73, 5.16, 9.59], [3.15, 7.03, 7.14], [3.62, 8.91, 5.2], [1.16, 2.77, 3.62], [4.73, 6.09, 10.37], [9.82, 3.29, 6.61], [7.04, 3.99, 5.54], [9.29, 3.39, 9.23], [4.07, 3.08, 10.52], [5.1, 7.77, 8.4]], "Si": [[8.68, 9.35, 1.3], [4.84, 10.18, 10.56], [2.02, 6.33, 6.21]], "Zr": [[9.57, 9.76, 9.3], [0.76, 9.51, 5.74], [3.3, 6.46, 9.08], [4.97, 3.97, 6.32], [2.56, 1.05, 2.94], [6.77, 7.63, 9.52], [5.19, 6.94, 1.54], [7.77, 5.43, 1.84], [0.62, 3.75, 8.03], [2.22, 0.75, 8.55], [2.09, 3.02, 0.49], [3.88, 0.29, 5.87], [2.51, 4.71, 3.43], [0.12, 1.95, 5.28], [9.74, 7.22, 7.48], [8.3, 4.28, 7.62], [7.21, 6.15, 4.94], [10.24, 3.84, 2.61], [5.4, 2.63, 1.46], [6.17, 1.09, 7.87], [8.2, 9.6, 5.94], [5.61, 4.26, 9.68]]}}, "density": {"method": "The volume that VASP's r²SCAN+rVV10 gave after the learned potential's quench.", "known_error": "It was 4% from the measured density (root mean square) in 45 oxide glasses and dense films.", "g_per_cm3": 6.17}, "thermal_conductivity": {"method": "Calculated by the harmonic theory of Allen and Feldman, in r²SCAN+rVV10 without spin, by our plane-wave PAW DFT code. That relaxed the cell's atoms again at its volume, to 0.003 eV/Å, and found its force constants by perturbation theory, at 500 eV and Γ. They were interpolated to 4×4×4 wavevectors, with the long-ranged forces of the Born charges. A mode's diffusivity sums its couplings to the others by the heat flux, and we gave that sum's delta function a Gaussian's standard deviation of 1.2 meV, which is four spacings of the lower half of the modes. The modes have Bose–Einstein statistics, and the structure is frozen at every temperature. Anharmonicity, the long free paths of sound waves, any electrons' heat and a film's interfaces are left out.", "known_error": "It usually reads low, and it failed its check on films. For about 55 bulk oxide glasses at room temperature, it gave a median 0.8 of the measured value, and 0.65 to 1.1 for eight in ten. About a quarter of those were measured as diffusivities, which we multiplied by our own heat capacities. For 19 oxide and nitride films the median was 0.8 too, but that range was 0.5 to 1.6, and it predicted the changes between one laboratory's films no better than assuming none. In–Zn and In–Ga–Zn oxides read 0.45 to 0.75, and no oxide of Hf or Zr could be checked. Other temperatures are nearly unchecked, and the cold values can be much lower still, as Si₃N₄'s was at 100 K.", "at_300_k_w_per_m_k": 0.944, "along_x_y_and_z_at_300_k_w_per_m_k": [0.939, 0.887, 1.01], "by_temperature_w_per_m_k": {"100 K": 0.443, "150 K": 0.636, "200 K": 0.776, "250 K": 0.875, "300 K": 0.944, "400 K": 1.03, "500 K": 1.08, "600 K": 1.11}}, "dielectric_response": {"method": "Perturbation theory in r²SCAN+rVV10 by our DFT code, on a shifted 2×2×2 mesh, with the ions' part from the harmonic modes at Γ. One soft mode can dominate that part in a cell.", "known_error": "These weren't themselves checked against measurements. In 356 oxide cells both constants were a median 2% above those of a method in VASP, whose static constant erred by about 25% against measured oxides. That one was 1.6 to 1.8 times too high for five of nine films with much La or Zr, and only 0.4 to 0.6 of the four highest measured constants, those of Nb₂O₅, SrTa₂O₆, LaLuO₃ and a bismuth borate.", "electronic_dielectric_constant": 4.41, "static_dielectric_constant": 19.1, "mean_born_charges_e": {"Hf": 5.14, "O": -2.5, "Si": 3.72, "Zr": 5.11}}, "run_times": ["r²SCAN+rVV10 relaxation, perturbation theory with a field and Allen–Feldman sums in our DFT code (99 atoms): 608 s on 16 vCPUs (AMD EPYC)."]}